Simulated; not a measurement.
{"formula": "C26H36Br2N4O6", "space_group": "P-1", "property": "refractive index and optical absorption", "method": {"name": "r²SCAN+rVV10 by independent particles, moved to HSE06's gap, without excitons, local fields, phonons or spin–orbit coupling", "program": "dft", "known_error": "In our tests on three crystals of molecules or rare-gas atoms the refractive index was 6 to 9% too high, partly because their relaxed cells are denser than the measured ones."}, "notes": ["Local fields, which are strong in a molecule or a molecular ion, would lower the index most along its bonds, and can halve the birefringence, though they hardly changed a carbonate's.", "The onsets rest on HSE06's gap, which is too narrow in such crystals, and leave out excitons, which lower a real edge and so take back much of that error, or reverse it. In our two tests, that gap lay 0.3 and 0.4 eV above the measured edge of absorption.", "Coordinates of k are in the reciprocal axes of the conventional cell.", "The remaining notes are on the crystal's structure and ground state.", "In a crystal of molecules, the gap in r²SCAN+rVV10 was typically 35 to 45% narrower than by G₀W₀ in our tests."], "structure": {"cell": {"a": 5.118, "b": 11.422, "c": 12.173, "alpha": 70.33, "beta": 82.39, "gamma": 88.24}, "sites": [["C", "2i", 0.0338, 0.3331, 0.4888], ["C", "2i", 0.0486, 0.0496, 0.8236], ["C", "2i", 0.0895, 0.7691, 0.1291], ["C", "2i", 0.112, 0.4641, 0.4793], ["C", "2i", 0.1236, 0.2818, 0.1295], ["C", "2i", 0.137, 0.8912, 0.1185], ["C", "2i", 0.1408, 0.2898, 0.804], ["C", "2i", 0.178, 0.155, 0.1181], ["C", "2i", 0.1941, 0.1384, 0.4443], ["C", "2i", 0.2616, 0.2686, 0.4401], ["C", "2i", 0.3141, 0.226, 0.7482], ["C", "2i", 0.3705, 0.3612, 0.1036], ["C", "2i", 0.4054, 0.0867, 0.3767], ["H", "2i", 0.0161, 0.6727, 0.9324], ["H", "2i", 0.0343, 0.7216, 0.4191], ["H", "2i", 0.0087, 0.1366, 0.4091], ["H", "2i", 0.018, 0.2707, 0.2167], ["H", "2i", 0.1337, 0.6625, 0.56], ["H", "2i", 0.1772, 0.8993, 0.7797], ["H", "2i", 0.1599, 0.0738, 0.5348], ["H", "2i", 0.1882, 0.5156, 0.3873], ["H", "2i", 0.2317, 0.7226, 0.0845], ["H", "2i", 0.2764, 0.4594, 0.5301], ["H", "2i", 0.3127, 0.9398, 0.0664], ["H", "2i", 0.3266, 0.3258, 0.3488], ["H", "2i", 0.3203, 0.4516, 0.1116], ["H", "2i", 0.4315, 0.2645, 0.4873], ["H", "2i", 0.4658, 0.376, 0.0146], ["H", "2i", 0.5009, 0.9498, 0.322], ["H", "2i", 0.4946, 0.2697, 0.6945], ["H", "2i", 0.5104, 0.317, 0.1648], ["O", "2i", 0.3515, 0.9758, 0.3731], ["O", "2i", 0.3818, 0.1313, 0.0654], ["O", "2i", 0.3886, 0.8565, 0.6725], ["N", "2i", 0.0265, 0.9278, 0.829], ["N", "2i", 0.2682, 0.1087, 0.7572], ["Br", "2i", 0.2243, 0.455, 0.7901]], "relaxed_in": "r²SCAN+rVV10", "starting_structure": "a measured one from the Crystallography Open Database"}, "values": {"refractive_index_at_long_wavelengths": 1.71, "electronic_permittivity": 2.94, "refractive_index_at_589_nm": 1.75, "refractive_index_at_589_nm_by_polarisation": {"at 35° from c": 1.54, "at 45° from a": 1.77, "at 26° from b": 1.92}, "birefringence_at_long_wavelengths": 0.329, "birefringence_at_589_nm": 0.377, "abbe_number": 26, "onset_of_direct_absorption_at_1_per_μm_eV": 4.16, "onset_above_band_gap_eV": 0.1, "onset_of_direct_absorption_at_10_per_μm_eV": 4.21, "direct_absorption_at_589_nm_per_μm": 0, "efficiency_of_an_ideal_solar_cell_0.5_μm_thick_by_direct_absorption_percent": 0.0}, "ground_state": {"method": "r²SCAN+rVV10", "program": "dft", "energy_above_hull_meV_per_atom": 165, "magnetic_order": "none"}, "notes_on_the_results": {"notes": ["Every transition is moved up by 0.81 eV, which makes the least direct gap 4.13 eV, as in HSE06. The band gap in HSE06 is 4.06 eV, and without phonons nothing is absorbed between the two.", "The transition across r²SCAN+rVV10's least direct gap, at the zone-boundary point k = (0, 0.5, 0), is forbidden or nearly so: its Kane energy 2|p|²/m is under 0.01 eV. The first transition at that point whose mean Kane energy is 1 eV or more lies 0.05 eV higher. But absorption is strong just above that gap, so the transition across the least direct gap doesn't describe the edge.", "Some polarisation reaches 1 per μm at 4.15 eV, and at 4.51 eV all of them do, a spread of 0.36 eV. The first polarisation lies at 48° from b and the last at 32° from c, 88° apart.", "Up to 11 eV, the mean ε₂, smoothed by 0.1 eV, has 5 peaks, of which the lowest in energy and the most prominent are 1.5 at 4.5 eV, 2.1 at 4.9 eV, 2.1 at 6.7 eV and 2.8 at 9.7 eV."]}, "run_times": {"this_property": ["HSE06 single point with band energies (74 atoms, 12 k-points, bands at 4 k-points): 78 s on 32 vCPUs (Intel Xeon).", "r²SCAN+rVV10 single point with independent-particle optics (74 atoms, 24 k-points, 12-point k-mesh for the optics, 273 bands, k·p interpolation between the k-points): 66 s on 16 vCPUs (Intel Xeon).", "r²SCAN+rVV10 single point with independent-particle optics (74 atoms, 24 k-points, 1 k-point for the optics, 101 empty bands): 66 s on 16 vCPUs (Intel Xeon).", "Together these used 77 vCPU-minutes."]}}